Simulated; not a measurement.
{"formula": "BiMg2VO6", "space_group": "Cmcm", "property": "Seebeck coefficient against doping and temperature", "of": {"carriers": "holes"}, "method": {"name": "Boltzmann equation at a constant relaxation time, on r²SCAN's bands with spin–orbit coupling", "program": "The DFT code and BoltzTraP2 26.3.1"}, "notes": ["BoltzTraP2 interpolated the bands from 110 k-points that symmetry leaves distinct, and misses further points near the edges by about 1 meV.", "Each mass is that of one parabolic band with as many holes and the same conductivity or Seebeck coefficient.", "While one sign of carrier conducts, the coefficient depends on how the relaxation time changes with energy, and not on its length. The second set of values has scattering in proportion to the density of states, which in doped crystals missed measurements by more, nearly always falling short, and sometimes had the wrong sign.", "Doping only moves the Fermi level in the static crystal's bands, which is crude at 10²¹ per cm³. Phonon drag and polarons are left out, and whether the crystal can be so doped or so heated isn't calculated.", "The remaining notes are on the crystal's structure and ground state.", "With spin–orbit coupling a gap in r²SCAN is usually too narrow, so it needn't be nearer the real one than the gap without."], "caution": "Some of these results are doubtful; see the notes after them.", "structure": {"cell": {"a": 7.909, "b": 12.312, "c": 5.448}, "sites": [["Bi", "4c", 0, 0.0921, 0.25], ["Mg", "8g", 0.1918, 0.4114, 0.25], ["V", "4c", 0, 0.6981, 0.25], ["O", "8e", 0.1693, 0, 0], ["O", "8f", 0, 0.3838, 0.0084], ["O", "8g", 0.1744, 0.7761, 0.25]], "relaxed_in": "r²SCAN", "starting_structure": "a calculated one from the Materials Project"}, "values": {"net_doping_per_cm3": [1e+18, 1e+19, 1e+20, 1e+21], "seebeck_coefficient_microvolt_per_K": {"300 K": [680, 482, 286, 99], "600 K": [750, 551, 353, 161], "900 K": [792, 593, 395, 201]}, "seebeck_coefficient_with_scattering_by_density_of_states_microvolt_per_K": {"300 K": [638, 440, 251, 98], "600 K": [722, 524, 327, 134], "900 K": [758, 560, 361, 164]}, "seebeck_coefficient_by_axis_microvolt_per_K": {"a": {"300 K": [674, 476, 284, 193], "600 K": [879, 681, 485, 295], "900 K": [890, 692, 493, 286]}, "b": {"300 K": [612, 414, 215, 24], "600 K": [683, 484, 287, 107], "900 K": [752, 554, 357, 181]}, "c": {"300 K": [690, 492, 296, 101], "600 K": [747, 549, 350, 152], "900 K": [783, 585, 387, 190]}}, "conductivity_over_relaxation_time_1e18_per_ohm_m_s": {"300 K": [0.01, 0.1, 1.0, 9.1], "600 K": [0.0088, 0.088, 0.87, 8.1], "900 K": [0.0077, 0.077, 0.76, 7.2]}, "conductivity_over_relaxation_time_by_axis_1e18_per_ohm_m_s": {"a": {"300 K": [0.00092, 0.0091, 0.088, 0.68], "600 K": [0.0014, 0.014, 0.14, 1.8], "900 K": [0.0022, 0.022, 0.22, 2.5]}, "b": {"300 K": [0.0039, 0.039, 0.35, 1.5], "600 K": [0.0019, 0.019, 0.18, 1.2], "900 K": [0.0013, 0.013, 0.12, 0.98]}, "c": {"300 K": [0.026, 0.26, 2.6, 25], "600 K": [0.023, 0.23, 2.3, 21], "900 K": [0.02, 0.2, 1.9, 18]}}, "fermi_level_below_the_valence_band_top_eV": {"300 K": [-0.14, -0.08, -0.02, 0.07], "600 K": [-0.34, -0.22, -0.1, 0.05], "900 K": [-0.55, -0.37, -0.19, 0.01]}, "conductivity_mass_in_electron_masses": {"300 K": [2.7, 2.7, 2.8, 3.1], "600 K": [3.2, 3.2, 3.2, 3.5], "900 K": [3.7, 3.7, 3.7, 3.9]}, "seebeck_mass_in_electron_masses": {"300 K": [4.2, 4.2, 4.2, 3.6], "600 K": [3.6, 3.6, 3.6, 3.4], "900 K": [3.4, 3.4, 3.3, 3.2]}, "highest_power_factor_over_relaxation_time_1e10_W_per_m_K2_s": {"300 K": 12, "600 K": 21, "900 K": 29}, "doping_at_that_power_factor_per_cm3": {"300 K": 4e+20, "600 K": 9e+20, "900 K": 1e+21}, "seebeck_coefficient_at_that_power_factor_microvolt_per_K": {"300 K": 170, "600 K": 173, "900 K": 201}, "gap_of_these_bands_eV": 3.42}, "ground_state": {"method": "r²SCAN", "program": "dft", "energy_above_hull_meV_per_atom": 6, "magnetic_order": "none"}, "notes_on_the_results": {"notes": ["The bands have a gap of 3.42 eV, against a gap of 3.73 eV without spin–orbit coupling.", "Within 0.3 eV of their top, the valence bands have maxima at the zone-boundary point k = (0, 1, 0) (one valley) and at a point near k = (0.45, 0.02, 0) (2 valleys, 0.15 eV lower). Here k is in the reciprocal axes of the conventional cell. Valleys with a barrier of under 15 meV between them count as one.", "The values without an axis are for grains of all orientations side by side. It can conduct under 5% as well along a as it does at best, so the coefficient there is of little use.", "The highest power factor is sought among the dopings of 10¹⁷ to 10²¹ per cm³ that give the coefficient the carriers' own sign, and leave the Fermi level within 0.5 eV of the gap. At 900 K it is still rising at one of those limits.", "The remaining notes are on the crystal's structure and ground state.", "Without spin–orbit coupling, a wide gap in r²SCAN of an oxide of Bi is typically within about 10% of the measured edge of absorption."], "on_the_method": {"known_error": "In our only tests with gaps over 1 eV in r²SCAN, on three oxides and TiCoSb, whose gaps reach 2.2 eV, it fell short of all 14 measured coefficients, typically by a third."}}, "run_times": {"this_property": ["r²SCAN+SOC single point with band energies, 2 runs (20 atoms, 48 k-points): 26 s (bands at 36 k-points) and 69 s (bands at 98 k-points) on 16 vCPUs.", "BoltzTraP2, band interpolation and Boltzmann transport (20 atoms, 17 bands, 110 irreducible k-points): 5 s on 4 vCPUs (Intel Xeon).", "BoltzTraP2, band interpolation and search for valleys (20 atoms, 17 bands, 110 irreducible k-points): 2 s on 4 vCPUs (Intel Xeon).", "Together these used 26 vCPU-minutes."]}}